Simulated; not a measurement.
{"formula": "CaSc2", "space_group": "P4/nmm", "property": "relaxed structure and formation energy", "method": {"name": "r²SCAN", "program": "dft", "known_error": "On alloys and other crystals with few anions or none in our tests, it missed measured formation enthalpies by 0.05 eV per atom and volumes by 1.5% on average. Its competing phases and elements may have used any of our builds. Put on one zero, their energies agreed within 0.13 meV per atom in nine of ten, but about one magnetic run in fifty ended in another state."}, "notes": ["A learned potential took the relaxation's first steps, and DFT finished it. No distortion of lower symmetry was looked for, except any that an order of spins or orbitals brings, so the crystal may be unstable against one.", "The hull is built from a list of measured and predicted phases of these elements, in the same method. Most of those were relaxed by a learned potential and then loosely by DFT, which in a few left the potential's cell as it was.", "In our tests the cohesive energies of 22 transition metals missed by 0.4 eV per atom on average, and a compound carries its elements' errors in proportion.", "The states at the Fermi level are averaged over about 0.1 eV.", "A label such as Sc1 counts that element's sites, in the structure's order.", "The formation energy is relative to fcc Ca and hcp Sc (ferromagnetic in r²SCAN, unlike the real metal; the moments lower that metal by about 40 meV per Sc atom)."], "caution": "Some of these results are doubtful; see the notes after them.", "structure": {"origin_choice": 2, "cell": {"a": 3.734, "c": 13.104}, "sites": [["Ca", "2c", 0.25, 0.25, 0.1141], ["Sc", "2c", 0.25, 0.25, 0.4358], ["Sc", "2c", 0.25, 0.25, 0.6972]], "relaxed_in": "r²SCAN", "before_relaxation": {"source": "a calculated one from the Alexandria database", "space_group": "P4/nmm", "origin_choice": 2, "cell": {"a": 3.724, "c": 12.93}, "sites": [["Ca", "2c", 0.25, 0.25, 0.1132], ["Sc", "2c", 0.25, 0.25, 0.4356], ["Sc", "2c", 0.25, 0.25, 0.6984]]}}, "values": {"formation_energy_eV_per_atom": 0.111, "energy_above_hull_meV_per_atom": 111, "cohesive_energy_eV_per_atom": 3.27, "band_gap_eV": 0.0, "states_at_fermi_level_per_eV_per_atom": 0.97, "unenhanced_sommerfeld_coefficient_mJ_per_K2_per_mol_of_atoms": 2.28, "density_g_per_cm3": 2.36, "volume_Å3_per_atom": 30.45, "magnetic_order": "ferromagnetic", "kind_of_order_is_decided_in_this_method": true, "net_moment_μB_per_formula_unit": 0.38, "dimensions_of_bonding": 3, "is_polar": false, "nearest_neighbours_Å": {"Sc–Sc": 3.13, "Ca–Sc": 3.62}, "neighbours": {"Ca": "4 Sc at 3.62 Å and 8 Ca (4 at 3.73 and 4 at 3.99 Å)", "Sc1": "9 Sc (4 at 3.13, 4 at 3.16 and 1 at 3.43 Å)", "Sc2": "9 Sc (4 at 3.16, 1 at 3.43 and 4 at 3.73 Å) and 4 Ca at 3.62 Å"}, "lowest_mixture_of_other_formulas": [{"formula": "Sc", "share_of_atoms": 0.667}, {"formula": "Ca", "share_of_atoms": 0.333}], "energy_above_that_mixture_meV_per_atom": 111}, "notes_on_the_results": {"notes": ["Another structure of this formula, one built by analogy with a form of Sc₂Mg, in space group Cmcm, lies 45 meV per atom above the crystal.", "DFT often gives a metal weak moments that the real one lacks, so this one's may not be real."]}, "run_times": {"relaxation_and_ground_state": ["The learned potential PET-MAD, first guess at the structure, which DFT may not use (6 atoms): 11 s on 4 vCPUs (AMD EPYC).", "r²SCAN single point, 9 runs: from 9 s (6 atoms, 196 k-points, light settings) to 46 s (6 atoms, 196 k-points, spin-polarised, light settings) on 4 vCPUs, summing to 3.6 min.", "r²SCAN relaxation, 4 runs (6 atoms): from 9 s (484 k-points, 5 steps) to 17 s (484 k-points, spin-polarised, 4 steps) on 16 vCPUs, summing to 56 s.", "r²SCAN single point with band energies (6 atoms, 484 k-points, bands at 141 k-points, spin-polarised): 21 s on 16 vCPUs (Intel Xeon).", "Together these used 36 vCPU-minutes."]}}